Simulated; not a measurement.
{"formula": "ZrRhGe", "space_group": "Pnma", "property": "plasma frequency and Fermi velocity", "method": {"name": "r²SCAN", "program": "The DFT code and BoltzTraP2 26.3.1", "known_error": "In our tests on 28 metals, its plasma frequencies missed the measured ones by 13% in the median and were mostly too high, most of all in the magnets Fe and FeSn, at 1.7 and 2.6 times the measured."}, "notes": ["BoltzTraP2 interpolated the bands from 180 irreducible k-points. The sums over the Fermi surface are at 300 K, without spin–orbit coupling. The plasma frequency is Drude's, unscreened. All electrons are taken to have one mean free path λ, which isn't calculated. Correlations that make electrons heavier are left out."], "caution": "The crystal's structure or ground state is in some doubt; see the notes after the results.", "values": {"plasma_frequency_eV": 2.94, "rms_fermi_velocity_1e5_m_per_s": 3.03, "resistivity_times_mean_free_path_1e-16_ohm_m2": 17.9, "lowest_plasma_frequency_eV": 2.54, "highest_plasma_frequency_eV": 3.29, "resistivity_times_mean_free_path_along_best_axis_1e-16_ohm_m2": 15.3, "resistivity_times_mean_free_path_along_worst_axis_1e-16_ohm_m2": 24.5}, "structure": {"cell": {"a": 6.628, "b": 3.998, "c": 7.569}, "sites": [["Zr", "4c", 0.0212, 0.25, 0.1922], ["Rh", "4c", 0.1449, 0.25, 0.5669], ["Ge", "4c", 0.2664, 0.25, 0.8858]], "relaxed_in": "r²SCAN", "starting_structure": "a calculated one from the Materials Project"}, "ground_state": {"method": "r²SCAN", "program": "dft", "energy_above_hull_meV_per_atom": 0, "magnetic_order": "none"}, "notes_on_the_results": {"notes": ["The plasma frequency is 3.29 eV along c, 2.95 along b and 2.54 along a, with a root mean square of 2.94.", "The resistivity times λ is 15.3 × 10⁻¹⁶ Ω m² along c, 16.4 along b and 24.5 along a, with a harmonic mean of 17.9.", "The remaining notes are on the crystal's structure and ground state.", "Learned potentials relaxed some other structures of this formula and put them higher, and DFT didn't calculate them, so one may still be lower."]}, "run_times": {"this_property": ["r²SCAN single point with band energies, 3 runs (12 atoms, 224 k-points): from 11 s (bands at 78 k-points) to 17 s (bands at 320 k-points) on 16 vCPUs (AMD EPYC), summing to 44 s.", "BoltzTraP2, band interpolation and Boltzmann transport, 2 runs (12 atoms, 6 bands): 3 s (78 irreducible k-points) and 4 s (180 irreducible k-points) on 4 vCPUs (AMD EPYC).", "Together these used 12 vCPU-minutes."]}}